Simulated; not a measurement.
{"formula": "CaPdAl3", "space_group": "P2_1/m", "property": "Bader charges", "method": {"name": "r²SCAN, with Bader's analysis of the density", "program": "our DFT code", "known_error": "In our tests on over 100 crystals, our DFT code's and VASP's mean charges of an element differed by 0.01 e in the median, and by about 0.3 e at most, in perchlorates, where our DFT code's match a calculation with all the electrons."}, "notes": ["Sites are numbered by element in the order of the structure's list, and are given only where an element's atoms differ by 0.05 e or more.", "A Bader charge is not an oxidation state: in a salt it's usually smaller, and in an alloy it also counts how the atoms share the space.", "Our own script averages the atoms' charges, and gives any maximum of the density on a bond between two like atoms of a non-metal or metalloid to those atoms.", "Electrons between the atoms, as in an electride, count as an atom's unless the density has a maximum there."], "values": {"mean_charges_e": {"Ca": 1.32, "Pd": -3.3, "Al": 0.66}, "charges_of_unlike_sites_e": {"Al1": 0.06, "Al2": 1.16, "Al3": 0.77}, "mean_basin_volumes_Å3": {"Ca": 14.7, "Pd": 32.5, "Al": 16.4}}, "structure": {"cell": {"a": 6.782, "b": 4.178, "c": 7.134, "beta": 107.17}, "sites": [["Ca", "2e", 0.1879, 0.25, 0.1746], ["Pd", "2e", 0.4639, 0.25, 0.736], ["Al", "2e", 0.0835, 0.25, 0.6384], ["Al", "2e", 0.6592, 0.25, 0.4798], ["Al", "2e", 0.6581, 0.25, 0.1008]], "relaxed_in": "r²SCAN", "starting_structure": "a calculated one from the Alexandria database"}, "ground_state": {"method": "r²SCAN", "program": "our DFT code", "energy_above_hull_meV_per_atom": 71, "magnetic_order": "none"}, "run_times": {"this_property": ["Our DFT code, r²SCAN single point with Bader charges (10 atoms, 480 k-points): 17 s on 16 vCPUs (Intel Xeon)."]}}